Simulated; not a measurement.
{"formula": "Ca3SiO4Br2", "space_group": "P-1", "property": "band gap", "method": {"name": "HSE06, without phonons or spin–orbit coupling, but for the values that name the coupling", "program": "dft"}, "values": {"band_gap_eV": 5.75, "gap_type": "direct", "valence_top_at": "Γ", "conduction_bottom_at": "Γ", "least_direct_gap_eV": 5.75, "band_gap_with_spin_orbit_eV": 5.7}, "structure": {"cell": {"a": 5.962, "b": 7.598, "c": 8.407, "alpha": 103.02, "beta": 104.9, "gamma": 90.15}, "sites": [["Ca", "2i", 0.1231, 0.26, 0.0298], ["Ca", "2i", 0.3172, 0.9232, 0.7003], ["Ca", "2i", 0.321, 0.4252, 0.6988], ["Si", "2i", 0.3782, 0.746, 0.9876], ["O", "2i", 0.2145, 0.9142, 0.9665], ["O", "2i", 0.2169, 0.566, 0.9684], ["O", "2i", 0.3991, 0.2108, 0.8447], ["O", "2i", 0.4902, 0.7053, 0.8231], ["Br", "2i", 0.2055, 0.6011, 0.3963], ["Br", "2i", 0.2116, 0.0971, 0.3994]], "relaxed_in": "r²SCAN", "starting_structure": "a calculated one from the Materials Cloud three-dimensional crystals database, as copied in the data set Massive Atomic Diversity"}, "ground_state": {"method": "r²SCAN", "program": "dft", "energy_above_hull_meV_per_atom": 17, "band_gap_eV": 5.17, "magnetic_order": "none"}, "notes_on_the_results": {"notes": ["The gap with spin–orbit coupling is HSE06's, less the 0.05 eV that the coupling takes from the gap in r²SCAN on this structure.", "The remaining notes are on the crystal's structure and ground state.", "The crystal lies 17 meV per atom above another structure of this formula, one built by analogy with a form of Ca₃SiO₄Cl₂, in space group P2_1/c."], "on_the_method": {"known_error": "In our tests on crystals other than halides to which it gave 4 to 6 eV, HSE06 missed 14 measured band gaps by 0.4 eV on average, nearly always too narrow, and 28 edges of absorption by as much, either way."}}, "run_times": {"this_property": ["HSE06 single point with band energies (20 atoms, 18 k-points, bands at 7 k-points): 40 s on 16 vCPUs (AMD EPYC).", "r²SCAN+SOC single point with band energies (20 atoms, 36 k-points, with a search for the band edges over many further k-points): 21 s on 16 vCPUs (AMD EPYC).", "Together these used 16 vCPU-minutes.", "Of these, the runs added for a study of the band edges with spin–orbit coupling (methods run: r²SCAN+SOC) used 5.6 vCPU-minutes.", "A calculation may also rest on runs that weren't added for it."]}}